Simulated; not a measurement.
{"formula": "Mg3VI8", "space_group": "R-3m", "property": "magnetocrystalline anisotropy and orbital moments", "method": {"name": "r²SCAN with spin–orbit coupling, in the projected form, by second variation", "program": "dft", "known_error": "On insulators with first-row d³ or high-spin d⁵ ions in our tests, it missed the measured anisotropy by up to 0.35 meV per magnetic atom. On eight of those in the DFT code, second variation missed by up to 0.13 meV, which was half of that crystal's measured value, and gave the wrong sign for one with a tiny anisotropy. r²SCAN has no unique form for spins that can tilt. On 60 random magnets with small cells, in the DFT code but with older PAW data and coarser k-meshes, the spin–orbit part in its multicollinear form, which we trust less, differed from the projected form's by a median of 21%, and had the other sign for 6. In the projected form, second variation came within 10% of self-consistent runs for 56 of the 58 of those that had both."}, "notes": ["These values belong to the calculated collinear order, which may well not be the real one, and another order would have others.", "Spin–orbit coupling is added to the collinear state by second variation. In r²SCAN the spin moments within atomic spheres are V ±2.67 μB. This calculation leaves out the U, so its moments and gap differ from the ground state's. Without spin–orbit coupling, and on a rough k-mesh, the gap is about 2.4 eV.", "The anisotropy is for 0 K, and includes the dipolar energy. We haven't tested the orbital moments against measurements.", "An element's sites are numbered as they come in the structure.", "The remaining notes are on the crystal's structure and ground state.", "In our tests on five chlorides and bromides, the gap in r²SCAN with a U was up to 1.5 eV too narrow.", "r²SCAN+U+rVV10 can choose the wrong magnetic order, or give one to a crystal that really has none."], "values": {"anisotropy_constant_MJ_per_m3": 0.0067, "anisotropy_energy_meV_per_magnetic_atom": 0.017, "easy_axis": "[−0.42 0.42 1]", "hard_axis": "[1 −1 0.20]", "direction_is_clear_of_the_known_error": false, "orbital_moments_μB": {"spins along [−0.42 0.42 1]": {"V": 0.017, "I2": 0.003}, "spins along [110]": {"V": 0.017, "I2": 0.002}}}, "structure": {"cell": {"a": 8.272, "c": 20.619}, "sites": [["Mg", "9d", 0.5, 0, 0.5], ["V", "3b", 0, 0, 0.5], ["I", "6c", 0, 0, 0.2478], ["I", "18h", 0.1645, 0.8355, 0.58]], "relaxed_in": "r²SCAN+U+rVV10 (U = 1 eV on V)", "starting_structure": "a calculated one from the Alexandria database"}, "ground_state": {"method": "r²SCAN+U+rVV10", "program": "dft", "energy_above_hull_meV_per_atom": 1, "magnetic_order": "antiferromagnetic"}, "notes_on_the_results": {"notes": ["In the calculated order, spins are opposed in 2/3 of the V–V pairs at 8.27 Å and in 2/3 at 8.37 Å. The real crystal's pattern can be another.", "The easiest direction comes out as [−0.42 0.42 1]. Spins along [110] cost 0.0170 meV per magnetic atom more, and along [1 −1 0.20], the hardest, 0.0330. The barrier between the first two is K = 0.0067 MJ/m³. K is less than semilocal functionals usually miss by in an insulator, so which direction is easier isn't settled.", "In meV per magnetic atom, the energy along [110] less that along [−0.42 0.42 1] is made of +0.0176 from spin–orbit coupling in second variation and −0.0006 from the dipolar fields between the atoms (without a sample's shape). Half the change in each element's spin–orbit energy is Mg +0.0000, V +0.0070, I +0.0092. That splits what two elements cause together equally between them, and would add up to the first part if second order were exact.", "Orbital moments are means over a site's atoms, projected on orthogonalised (Löwdin) atomic orbitals, in second variation, and positive where parallel to the atom's spin.", "The dipolar part is summed over the spin density of the run without spin–orbit coupling. It leaves out each atom's field on itself, taking an atom to be all the points that lie nearest to it.", "In its projected form, r²SCAN sees the spin density only along the direction that is being tested, so a tilt of the spins away from that direction has no exchange field.", "The finest k-mesh has 96 points, with a smearing of 0.05 eV. The directions are compared by their free energies at that smearing. The PAW data and the cutoff, of 429 eV, are the defaults of the DFT code.", "The remaining notes are on the crystal's structure and ground state.", "The crystal's relaxation began in space group C2/m with 12 atoms in the primitive cell, and ended within 0.03 Å of the higher symmetry of space group R-3m.", "The spins lie 8.3 Å or more apart and hardly couple, so they would be paramagnetic at all but the lowest temperatures."]}, "run_times": {"this_property": ["r²SCAN single point (24 atoms, 12 k-points, spin-polarised): 7 s on 16 vCPUs (Intel Xeon).", "NumPy and SciPy, dipolar sum over the spin density: 8 s on 16 vCPUs (Intel Xeon).", "r²SCAN single point with force-theorem magnetic anisotropy, continued from the converged state, 2 runs (24 atoms, 12 k-points, spin-polarised): 25 s and 70 s (96-point k-mesh for the non-self-consistent bands) on 16 vCPUs (Intel Xeon).", "Together these used 29 vCPU-minutes."]}}